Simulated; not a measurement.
{"formula": "Ca2MnWO6", "space_group": "R3", "property": "magnetocrystalline anisotropy and orbital moments", "method": {"name": "r²SCAN with spin–orbit coupling, in the projected form, by second variation", "program": "dft", "known_error": "On insulators with first-row d³ or high-spin d⁵ ions in our tests, it missed the measured anisotropy by up to 0.35 meV per magnetic atom. On eight of those in the DFT code, second variation missed by up to 0.13 meV, which was half of that crystal's measured value, and gave the wrong sign for one with a tiny anisotropy. r²SCAN has no unique form for spins that can tilt. On 60 random magnets with small cells, in the DFT code but with older PAW data and coarser k-meshes, the spin–orbit part in its multicollinear form, which we trust less, differed from the projected form's by a median of 21%, and had the other sign for 6. In the projected form, second variation came within 10% of self-consistent runs for 56 of the 58 of those that had both."}, "notes": ["With so heavy an element, second variation can be a third off a self-consistent result.", "The anisotropy is for 0 K, and includes the dipolar energy. We haven't tested the orbital moments against measurements.", "An element's sites are numbered as they come in the structure.", "The remaining notes are on the crystal's structure and ground state.", "In our tests on oxides of divalent Mn or Ni, the gap in r²SCAN with a U was mostly too narrow, by up to 1.8 eV.", "With spin–orbit coupling a gap in r²SCAN+U is usually too narrow, so it needn't be nearer the real one than the gap without.", "r²SCAN+U can choose the wrong magnetic order, or give one to a crystal that really has none."], "caution": "The crystal's structure or ground state is in some doubt; see the notes after the results.", "structure": {"cell": {"a": 5.558, "c": 13.85}, "sites": [["Ca", "3a", 0, 0, 0], ["Ca", "3a", 0, 0, 0.4999], ["Mn", "3a", 0, 0, 0.2327], ["W", "3a", 0, 0, 0.7256], ["O", "9b", 0.0129, 0.418, 0.4625], ["O", "9b", 0.0888, 0.7211, 0.3035]], "relaxed_in": "r²SCAN+U (U = 1.7 eV on Mn and 3 eV on W)", "starting_structure": "a calculated one from the Materials Project"}, "values": {"anisotropy_constant_MJ_per_m3": 0.024, "anisotropy_energy_meV_per_magnetic_atom": 0.018, "easy_axis": "[−0.36 1 0.02]", "hard_axis": "[1 0.64 0.80]", "direction_is_clear_of_the_known_error": false, "orbital_moments_μB": {"spins along [−0.36 1 0.02]": {"Mn": 0.004}, "spins along [1 0.74 −0.16]": {"Mn": 0.005}}}, "ground_state": {"method": "r²SCAN+U", "program": "dft", "energy_above_hull_meV_per_atom": 25, "magnetic_order": "antiferromagnetic"}, "notes_on_the_results": {"notes": ["In the calculated order, spins are opposed in 2/3 of the Mn–Mn pairs at 5.56 Å and in 1/3 at 5.62 Å. The real crystal's pattern can be another.", "Spin–orbit coupling is added to the collinear state by second variation. In r²SCAN the spin moments within atomic spheres are Mn ±4.07, O2 ±0.03 μB. This calculation leaves out the U, so its moments and gap differ from the ground state's. Without spin–orbit coupling, and on a rough k-mesh, the gap is about 1.9 eV.", "The easiest direction comes out as [−0.36 1 0.02]. Spins along [1 0.74 −0.16] cost 0.0182 meV per magnetic atom more, and along [1 0.64 0.80], the hardest, 0.0944. The barrier between the first two is K = 0.0236 MJ/m³, to within about 0.0002 from the k-points and their smearing. K is less than semilocal functionals usually miss by in an insulator, so which direction is easier isn't settled. The order has less symmetry than the crystal, and this is for the domain whose spins are reversed by the shortest step along [110] and kept by that along b.", "In meV per magnetic atom, the energy along [1 0.74 −0.16] less that along [−0.36 1 0.02] is made of −0.0057 from spin–orbit coupling in second variation and +0.0239 from the dipolar fields between the atoms (without a sample's shape). Half the change in each element's spin–orbit energy is Ca +0.0002, Mn +0.0091, W −0.0129, O −0.0008. That splits what two elements cause together equally between them, and would add up to the first part if second order were exact.", "Orbital moments are means over a site's atoms, projected on orthogonalised (Löwdin) atomic orbitals, in second variation, and positive where parallel to the atom's spin.", "The dipolar part is summed over the spin density of the run without spin–orbit coupling. It leaves out each atom's field on itself, taking an atom to be all the points that lie nearest to it. With touching spheres as the atoms, it would be +0.0231 meV per magnetic atom, in place of +0.0239.", "In its projected form, r²SCAN sees the spin density only along the direction that is being tested, so a tilt of the spins away from that direction has no exchange field.", "The finest k-mesh has 256 points, with a smearing of 0.05 eV. The directions are compared by their free energies at that smearing. The PAW data and the cutoff, of 594 eV, are the defaults of the DFT code.", "The remaining notes are on the crystal's structure and ground state.", "The crystal lies 25 meV per atom above another structure of this formula, one from the Materials Project in space group P2_1/c."]}, "run_times": {"this_property": ["r²SCAN single point (20 atoms, 32 k-points, spin-polarised): 37 s on 4 vCPUs (Intel Xeon).", "NumPy and SciPy, dipolar sum over the spin density: 19 s on 4 vCPUs (Intel Xeon).", "r²SCAN single point with force-theorem magnetic anisotropy, continued from the converged state, 2 runs (20 atoms, 32 k-points, spin-polarised): 99 s and 7.6 min (256-point k-mesh for the non-self-consistent bands) on 4 vCPUs (Intel Xeon).", "Together these used 41 vCPU-minutes."]}}